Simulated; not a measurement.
{"formula": "CsRbTl2Cl4", "space_group": "P2/m", "property": "Bader charges", "method": {"name": "r²SCAN+rVV10, with Bader's analysis of the density", "program": "our DFT code", "known_error": "In our tests on over 100 crystals, our DFT code's and VASP's mean charges of an element differed by 0.01 e in the median, and by about 0.3 e at most, in perchlorates, where our DFT code's match a calculation with all the electrons."}, "notes": ["A Bader charge is not an oxidation state: in a salt it's usually smaller, and in an alloy it also counts how the atoms share the space.", "Our own script averages the atoms' charges, and gives any maximum of the density on a bond between two like atoms of a non-metal or metalloid to those atoms.", "The values leave out spin–orbit coupling.", "The remaining notes are on the crystal's structure and ground state.", "Without spin–orbit coupling, the gap in r²SCAN+rVV10 of a halide of Tl or Pb is typically about 10% too narrow.", "With spin–orbit coupling a gap in r²SCAN+rVV10 is usually too narrow, so it needn't be nearer the real one than the gap without."], "structure": {"cell": {"a": 7.98, "b": 4.64, "c": 8.059, "beta": 109.58}, "sites": [["Cs", "1a", 0, 0, 0], ["Rb", "1f", 0, 0.5, 0.5], ["Tl", "1e", 0.5, 0.5, 0], ["Tl", "1g", 0.5, 0, 0.5], ["Cl", "2m", 0.2604, 0, 0.7464], ["Cl", "2n", 0.2664, 0.5, 0.2627]], "relaxed_in": "r²SCAN+rVV10", "starting_structure": "a calculated one from the Alexandria database"}, "values": {"mean_charges_e": {"Cs": 0.84, "Rb": 0.86, "Tl": 0.73, "Cl": -0.79}, "mean_basin_volumes_Å3": {"Cs": 37.9, "Rb": 29.2, "Tl": 33.4, "Cl": 36.1}}, "ground_state": {"method": "r²SCAN+rVV10", "program": "our DFT code", "energy_above_hull_meV_per_atom": 40, "magnetic_order": "none"}, "run_times": {"this_property": ["Our DFT code, r²SCAN+rVV10 single point with Bader charges (8 atoms, 128 k-points): 42 s on 4 vCPUs (Intel Xeon)."]}}